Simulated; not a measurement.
{"formula": "BaRh2Sn2", "space_group": "I4/mmm", "property": "plasma frequency and Fermi velocity", "method": {"name": "r²SCAN", "program": "The DFT code and BoltzTraP2 26.3.1", "known_error": "In our tests on 28 metals, its plasma frequencies missed the measured ones by 13% in the median and were mostly too high, most of all in the magnets Fe and FeSn, at 1.7 and 2.6 times the measured."}, "notes": ["BoltzTraP2 interpolated the bands from 161 irreducible k-points. The sums over the Fermi surface are at 300 K, without spin–orbit coupling. The plasma frequency is Drude's, unscreened. All electrons are taken to have one mean free path λ, which isn't calculated. Correlations that make electrons heavier are left out."], "structure": {"cell": {"a": 4.492, "c": 12.04}, "sites": [["Ba", "2a", 0, 0, 0], ["Rh", "4d", 0, 0.5, 0.25], ["Sn", "4e", 0, 0, 0.3603]], "relaxed_in": "r²SCAN", "starting_structure": "a calculated one from the Open Quantum Materials Database"}, "values": {"plasma_frequency_eV": 3.45, "rms_fermi_velocity_1e5_m_per_s": 5.82, "resistivity_times_mean_free_path_1e-16_ohm_m2": 25.6, "lowest_plasma_frequency_eV": 3.07, "highest_plasma_frequency_eV": 4.12, "resistivity_times_mean_free_path_along_best_axis_1e-16_ohm_m2": 22.1, "resistivity_times_mean_free_path_along_worst_axis_1e-16_ohm_m2": 27.8}, "ground_state": {"method": "r²SCAN", "program": "dft", "energy_above_hull_meV_per_atom": 0, "magnetic_order": "none"}, "notes_on_the_results": {"notes": ["The plasma frequency is 3.07 eV in the ab plane and 4.12 along c, with a root mean square of 3.45. On their own k-mesh, these sums have 0.33 states per eV and atom at the Fermi level.", "The resistivity times λ is 27.8 × 10⁻¹⁶ Ω m² in the ab plane and 22.1 along c, with a harmonic mean of 25.6."]}, "run_times": {"this_property": ["r²SCAN single point with band energies, 3 runs (5 atoms, 400 k-points): from 16 s (bands at 65 k-points) to 40 s (bands at 320 k-points) on 4 vCPUs (AMD EPYC), summing to 77 s.", "BoltzTraP2, band interpolation and Boltzmann transport, 2 runs (5 atoms, 6 bands): 5 s (65 irreducible k-points) and 5 s (161 irreducible k-points) on 4 vCPUs (AMD EPYC).", "Together these used 5.8 vCPU-minutes."]}}